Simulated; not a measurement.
{"formula": "Bi2S3", "space_group": "Pnma", "property": "point defect", "of": {"defect": "Pb on Bi's site", "site": ["Bi", "4c", 0.0133, 0.25, 0.1743]}, "method": {"name": "HSE06 supercell at one k-point, with the atoms held where r²SCAN+rVV10 left them after a search in PBEsol, and corrected for its size", "program": "VASP 6.6.1, with our DFT code for the band gap and the permittivities, and pydefect 0.10.1 for the correction", "known_error": "Only two deep acceptors' levels were checked, which were 0.06 and 0.13 eV deeper than measured."}, "notes": ["Charges from +3 to −1 were calculated, in a supercell of 60 atoms whose images lie 11.1 Å apart. There, at one mean-value k-point, away from Γ, VASP relaxed 15 defect structures with PBEsol, and then, with r²SCAN+rVV10, the best at each charge that the defect held. A relaxation stops, often at its first step in the second functional, once it is predicted to gain under 4 meV more in the first or 8 meV in the second, and that gain is counted. One that runs out of steps may have up to 50 meV left. The size correction (after Kumagai and Oba) uses a static permittivity of 19 to 95 by axis. Of two sites it is on the one that is lowest at a charge of −1, by 0.04 eV in PBEsol. Its other charges were started only there, and on another site its levels may differ.", "Spin–orbit coupling is left out, and could move a level in the 6p shell of Pb by half an eV or more, though hardly one in its 6s shell.", "This Pb has no valence electron left to give once the defect's charge is +1, so at +3 the further holes are on the host's atoms, some of which may have formed a new bond. Only the nearest neighbours are listed, so longer bonds may be left out.", "The remaining notes are on the crystal's structure and ground state.", "Without spin–orbit coupling, the gap in r²SCAN+rVV10 of a compound of Pb, Bi or Po can be far wider than the real one, as it is in PbTe and Bi₂Te₃.", "With spin–orbit coupling a gap in r²SCAN+rVV10 is usually too narrow, so it needn't be nearer the real one than the gap without."], "caution": "The crystal's structure or ground state is in some doubt; see the notes after the results.", "values": {"host_band_gap_eV": 1.99, "stable_charges": [3, 1, -1], "transition_levels": [{"charges": "+3/+1", "above_valence_band_eV": 0.35, "below_conduction_band_eV": 1.64}, {"charges": "+1/-1", "above_valence_band_eV": 0.82, "below_conduction_band_eV": 1.16}]}, "structure": {"cell": {"a": 11.361, "b": 3.987, "c": 11.076}, "sites": [["Bi", "4c", 0.0133, 0.25, 0.1743], ["Bi", "4c", 0.3393, 0.25, 0.9672], ["S", "4c", 0.0491, 0.25, 0.6286], ["S", "4c", 0.2141, 0.25, 0.3067], ["S", "4c", 0.3784, 0.25, 0.5572]], "relaxed_in": "r²SCAN+rVV10", "starting_structure": "a measured one from the Crystallography Open Database"}, "ground_state": {"method": "r²SCAN+rVV10", "program": "our DFT code", "energy_above_hull_meV_per_atom": 0, "magnetic_order": "none"}, "notes_on_the_results": {"notes": ["VASP then ran HSE06 on five of the defect's structures and on the perfect cell, with the atoms held. Those are the states that were stable in r²SCAN or might become so, and the hybrid hasn't tested any other charge. The valence-band top is the perfect cell's highest level, moved by r²SCAN's step from its k-point to the true top, and the gap of 2.0 eV is HSE06's by our DFT code. These values leave out spin–orbit coupling, which narrows the ground state's gap by 0.47 eV.", "As the Fermi level rises through the gap, the defect's charge goes from +3 to +1, then −1. (+3/+1) lies 0.35 eV above the valence-band top and 1.64 eV below the conduction-band bottom. It takes more than one electron at once (negative U), and there the charge +2 lies 0.10 eV higher. (+1/−1) lies 0.82 eV above the valence-band top and 1.16 eV below the conduction-band bottom. It takes more than one electron at once (negative U), and there the charge 0 lies 0.55 eV higher.", "Counting from the valence-band top, the study from r²SCAN+rVV10's energies, in the same gap, has (+3/+1) at 0.40 eV; (+1/−1) at 0.72 eV.", "At a charge of −1, it has 7 S at 2.84 to 3.34 Å, where Bi had 7 S at 2.68 to 3.41 Å. At a charge of +1, it has 7 S at 2.80 to 3.15 Å, where Bi had 6 S at 2.68 to 3.04 Å, and lies 0.4 Å off the site, and 2 S atoms have moved 0.8 to 0.9 Å off their sites. At a charge of +3, it has 5 S at 2.62 to 2.75 Å, where Bi had 6 S at 2.68 to 3.04 Å, and lies 0.7 Å off the site, and one S atom has moved 1.3 Å off its site.", "The remaining notes are on the crystal's structure and ground state.", "Only estimates put some other structures of this formula higher, so one may still be lower. They rest partly on a stored DFT result in ABINIT's r²SCAN, shifted by a fit to the scale of our DFT code's r²SCAN+rVV10, and partly on a structure that a learned potential relaxed, and DFT didn't."]}, "run_times": {"this_property": ["Our DFT code, r²SCAN single point, 2 runs (20 atoms): 8 s (20 k-points) and 15 s (90 k-points) on 4 vCPUs (AMD EPYC).", "Our DFT code, r²SCAN single point with band energies, 3 runs (20 atoms, 20 k-points): from 5 s (bands at 22 k-points) to 7 s (bands at 44 k-points) on 16 vCPUs (AMD EPYC), summing to 19 s.", "Our DFT code, r²SCAN single point with band energies, 3 runs (20 atoms): from 9 s (20 k-points, bands at 10 k-points) to 18 s (48 k-points, bands at 4 k-points) on 4 vCPUs (AMD EPYC), summing to 36 s.", "Our DFT code, HSE06 single point with band energies (20 atoms, 24 k-points, bands at 5 k-points): 73 s on 32 vCPUs (AMD EPYC).", "Our DFT code, r²SCAN DFPT Γ-point phonons, permittivity and Born charges with their ground state (20 atoms, 32 k-points, 108-point k-mesh for the density and further k-points of its own for the field's response): 1.8 min on 16 vCPUs (AMD EPYC).", "pydefect, finite-size charge corrections, 20 runs: 2 to 4 s each on 4 vCPUs, summing to 49 s.", "Its runs, timed or not, include those on the perfect crystal, and the semilocal search for the defect's structures."]}}